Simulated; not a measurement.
{"formula": "CaNbRu2", "space_group": "P4/mmm", "property": "plasma frequency and Fermi velocity", "method": {"name": "r²SCAN", "program": "The DFT code and BoltzTraP2 26.3.1", "known_error": "In our tests on 28 metals, its plasma frequencies missed the measured ones by 13% in the median and were mostly too high, most of all in the magnets Fe and FeSn, at 1.7 and 2.6 times the measured."}, "notes": ["BoltzTraP2 interpolated the bands from 270 irreducible k-points. The sums over the Fermi surface are at 300 K, without spin–orbit coupling. The plasma frequency is Drude's, unscreened. All electrons are taken to have one mean free path λ, which isn't calculated. Correlations that make electrons heavier are left out."], "structure": {"cell": {"a": 3.192, "c": 6.914}, "sites": [["Ca", "1a", 0, 0, 0], ["Nb", "1b", 0, 0, 0.5], ["Ru", "2h", 0.5, 0.5, 0.2908]], "relaxed_in": "r²SCAN", "starting_structure": "a calculated one from the Alexandria database"}, "values": {"plasma_frequency_eV": 5.11, "rms_fermi_velocity_1e5_m_per_s": 6.97, "resistivity_times_mean_free_path_1e-16_ohm_m2": 13.5, "lowest_plasma_frequency_eV": 4.33, "highest_plasma_frequency_eV": 5.45, "resistivity_times_mean_free_path_along_best_axis_1e-16_ohm_m2": 12.1, "resistivity_times_mean_free_path_along_worst_axis_1e-16_ohm_m2": 17.5}, "ground_state": {"method": "r²SCAN", "program": "dft", "energy_above_hull_meV_per_atom": 56, "magnetic_order": "none"}, "notes_on_the_results": {"notes": ["The plasma frequency is 5.45 eV in the ab plane and 4.33 along c, with a root mean square of 5.11. On their own k-mesh, these sums have 0.36 states per eV and atom at the Fermi level.", "The resistivity times λ is 12.1 × 10⁻¹⁶ Ω m² in the ab plane and 17.5 along c, with a harmonic mean of 13.5."]}, "run_times": {"this_property": ["r²SCAN single point with band energies, 3 runs (4 atoms, 576 k-points): from 9 s (bands at 108 k-points) to 14 s (bands at 320 k-points) on 4 vCPUs (AMD EPYC), summing to 36 s.", "BoltzTraP2, band interpolation and Boltzmann transport, 2 runs (4 atoms, 4 bands): 10 s (108 irreducible k-points) and 11 s (270 irreducible k-points) on 4 vCPUs (AMD EPYC).", "Together these used 3.8 vCPU-minutes."]}}